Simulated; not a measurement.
{"formula": "SrTaSbO6", "space_group": "P-31c", "property": "band gap's change with temperature", "method": {"name": "the non-adiabatic theory of Allen, Heine and Cardona, with r²SCAN's electrons and harmonic phonons from displaced atoms in a supercell, and a learned potential's thermal expansion", "program": "VASP 6.6.1, with our DFT code for the Born charges, the electronic permittivity and the expansion's effect on the gap; UPET 0.3.1 for the learned potentials; phonopy 4.13.0 to test the phonons; and our own scripts for the force constants, the longest polar waves, Fröhlich's estimate and the expansion", "known_error": "In our tests on tetrahedral group IV, III–V and II–VI semiconductors, 12 slopes near 300 K were typically 12% off measurement, mostly too gentle, and 15 zero-point shifts 40% off (most against the values in Miglio et al., arXiv:2011.12765), mostly too large in size, but other crystals may err far more: in LiH the method missed nearly all of the gap's measured fall from 0 to 300 K."}, "notes": ["Each shift, and each change of the cell, is from the static crystal, whose atoms are at rest. A band edge's shift is positive upward in energy. The edges' wave vectors are the ground state's, and a real or warm crystal may order its valleys otherwise. Excitons, spin–orbit coupling and the phonons' anharmonicity are left out.", "The thermal expansion is by the quasi-harmonic approximation to first order, in the learned potential PET-OMAD, on a structure that the potential relaxed and DFT didn't. Its strains are put on the cell that is given, and DFT gives their effect on the gap.", "Such potentials' expansions are typically 10 to 20% off measurement, and sometimes far more, and they often err on which axis expands more.", "The phonons were calculated in one supercell, of 54 atoms and with one wave vector for its electrons, and interpolated to a mesh of 16×16×8, with a correction for longer polar waves.", "A broadening of the levels by 20 meV leaves the polar phonons' part of the slope unsure by about 20%, and usually too steep.", "With Sb and Ta, spin–orbit coupling can change an edge and its shift.", "Fröhlich's binding, αħω, is what the field of the polar phonons alone would give a carrier at its band edge, and is only for comparison. Its mass is the square of the mean of √m over directions and over the edge's bands, a polar phonon's energy from the edge.", "The gap at 300 K is the ground state's gap without spin–orbit coupling plus the shift, so it has that gap's error.", "The remaining notes are on the crystal's structure and ground state.", "In a wide-gap oxide of Ti, V, Nb, Ta, Mo or W, the gap in r²SCAN is typically 0 to 15% below the measured edge of absorption, by our tests."], "caution": "Some of these results are doubtful; see the notes after them.", "values": {"slope_at_300_K_meV_per_K": -0.92, "zero_point_shift_meV": -615, "shift_at_300_K_meV": -776, "change_from_0_to_300_K_meV": -161, "band_gap_at_300_K_in_r²SCAN_eV": 2.99, "by_vibrations_at_a_fixed_lattice": {"slope_at_300_K_meV_per_K": -0.87, "zero_point_shift_meV": -585, "shift_at_300_K_meV": -741}, "by_thermal_expansion": {"slope_at_300_K_meV_per_K": -0.05, "zero_point_shift_meV": -30, "shift_at_300_K_meV": -36}, "valence_edge_at_a_fixed_lattice": {"at": "M", "slope_at_300_K_meV_per_K": 0.61, "zero_point_shift_meV": 357, "shift_at_300_K_meV": 471}, "conduction_edge_at_a_fixed_lattice": {"at": "Γ", "slope_at_300_K_meV_per_K": -0.26, "zero_point_shift_meV": -228, "shift_at_300_K_meV": -269}, "frohlich_coupling": {"hole": 7.4, "electron": 3.5}, "frohlich_binding_meV": {"hole": 452, "electron": 200}, "frohlich_mass_m_e": {"hole": 5.7, "electron": 1.1}, "mean_electronic_permittivity": 3.6, "mean_static_permittivity": 12.1, "mean_polar_phonon_meV": 62, "mean_phonon_meV": 45, "rms_displacement_along_one_axis_pm": {"O": {"0 K": 5.6, "300 K": 9.4}, "Sr": {"0 K": 4.3, "300 K": 9.9}, "Sb": {"0 K": 3.1, "300 K": 7.2}, "Ta": {"0 K": 3.1, "300 K": 8.4}}, "volume_change_in_a_learned_potential_percent": {"0 K": 0.58, "300 K": 0.91}, "axes_change_at_300_K_in_a_learned_potential_percent": {"a": 0.21, "c": 0.48}}, "structure": {"cell": {"a": 5.327, "c": 10.643}, "sites": [["Sr", "2b", 0, 0, 0], ["Ta", "2c", "1/3", "2/3", 0.25], ["Sb", "2d", "2/3", "1/3", 0.25], ["O", "12i", -0.0009, 0.3812, 0.1468]], "relaxed_in": "r²SCAN", "starting_structure": "a calculated one from the Alexandria database"}, "ground_state": {"method": "r²SCAN", "program": "our DFT code", "energy_above_hull_meV_per_atom": 54, "band_gap_eV": 3.77, "band_gap_with_spin_orbit_eV": 3.77, "magnetic_order": "none"}, "notes_on_the_results": {"notes": ["A second learned potential, PET-MAD, gives its own expansion, likewise of a structure that it relaxed, which moves the gap by −30 meV at 0 K and −28 meV at 300 K, with a slope of −0.023 meV/K.", "Halving that mesh moves the shifts at 0 and 300 K by 16 and 6 meV, and the slope by 0.03 meV/K.", "A hole couples so strongly that it may well trap itself, which this theory leaves out.", "In VASP's runs for the vibrations, the gap between the wave vectors of the ground state's edges is 3.73 eV before any shift."]}, "run_times": {"this_property": ["Our DFT code, r²SCAN single point, 8 runs (18 atoms): from 13 s to 19 s (both of those: 196 k-points) on 4 vCPUs (Intel Xeon), summing to 2.0 min.", "Our DFT code, r²SCAN DFPT permittivity and Born charges with their ground state (18 atoms, 48 k-points, further k-points of its own for the field's response): 18 s on 16 vCPUs (AMD EPYC).", "The learned potential PET-OMAD, relaxation, and quasi-harmonic phonons in supercells (18-atom unit cell): 2.4 min on 4 vCPUs (AMD EPYC).", "Our DFT code, r²SCAN single point with band energies, 9 runs (18 atoms, 48 k-points): from 4 s (bands at 3 k-points) to 14 s (bands at 31 k-points) on 4 vCPUs, summing to 96 s.", "The learned potential PET-MAD, relaxation, and quasi-harmonic phonons in supercells (18-atom unit cell): 2.9 min on 4 vCPUs (AMD EPYC)."]}}